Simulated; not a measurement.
{"formula": "Tl2BaCaCl6", "space_group": "P2_1/c", "property": "electric field gradients and quadrupole couplings", "method": {"name": "r²SCAN+rVV10", "program": "dft", "known_error": "In our tests on 74 crystals, 83 quadrupole couplings of various elements lay typically 10% from the measured ones, and within 25% four times in five, though small ones can be far off."}, "notes": ["The gradients are for atoms at rest. Vzz is the tensor's principal value of largest size. A coupling is the size of eQVzz/h, for the isotope's tabulated quadrupole moment Q (Stone, IAEA, INDC(NDS)-0833, 2021). A site's number counts its element's sites in the structure's order.", "Spin–orbit coupling is left out, which can move the gradients at and beside Tl. In our tests it moved some heavy elements' by next to nothing, and Bi's in Bi₂Se₃ by over half.", "We haven't compared a gradient at Tl with measurement, so the known error doesn't cover it.", "The remaining notes are on the crystal's structure and ground state.", "Without spin–orbit coupling, the gap in r²SCAN+rVV10 of a halide of Tl or Pb is typically about 10% too narrow.", "With spin–orbit coupling a gap in r²SCAN+rVV10 is usually too narrow, so it needn't be nearer the real one than the gap without."], "caution": "Some of these results are doubtful; see the notes after them.", "structure": {"cell": {"a": 7.187, "b": 8.075, "c": 12.766, "beta": 122.84}, "sites": [["Tl", "4e", 0.2121, 0.0833, 0.745], ["Ba", "2a", 0, 0, 0], ["Ca", "2d", 0.5, 0, 0.5], ["Cl", "4e", 0.1314, 0.168, 0.4484], ["Cl", "4e", 0.2786, 0.7043, 0.4341], ["Cl", "4e", 0.3964, 0.0482, 0.2634]], "relaxed_in": "r²SCAN+rVV10", "starting_structure": "a calculated one from the Alexandria database"}, "values": {"sites": {"Tl": {"Vzz_1e21_V_per_m2": 4.55, "asymmetry": 0.81}, "Ba": {"Vzz_1e21_V_per_m2": 4.07, "asymmetry": 0.7, "isotope": "137Ba", "quadrupole_coupling_size_MHz": 23.2, "highest_NQR_line_MHz": 12.5}, "Ca": {"Vzz_1e21_V_per_m2": 0.42, "asymmetry": 0.59, "isotope": "43Ca", "quadrupole_coupling_size_MHz": 0.418, "highest_NQR_line_MHz": 0.086}, "Cl1": {"Vzz_1e21_V_per_m2": 1.55, "asymmetry": 0.45, "Vzz_axis": "towards a neighbouring Ba", "isotope": "35Cl", "quadrupole_coupling_size_MHz": 3.05, "highest_NQR_line_MHz": 1.58}, "Cl2": {"Vzz_1e21_V_per_m2": 2.51, "asymmetry": 0.33, "Vzz_axis": "towards a neighbouring Ca", "isotope": "35Cl", "quadrupole_coupling_size_MHz": 4.95, "highest_NQR_line_MHz": 2.52}, "Cl3": {"Vzz_1e21_V_per_m2": -2.48, "asymmetry": 0.38, "Vzz_axis": "at 82° to its shortest bond (to Ca)", "isotope": "35Cl", "quadrupole_coupling_size_MHz": 4.89, "highest_NQR_line_MHz": 2.5}}}, "ground_state": {"method": "r²SCAN+rVV10", "program": "dft", "energy_above_hull_meV_per_atom": 58, "magnetic_order": "none"}, "notes_on_the_results": {"notes": ["By Löwdin's projections, Cl1's p orbital along the axis of Vzz holds 1.81 electrons, and the two across it 1.84 each on average; Cl2's p orbital along the axis of Vzz holds 1.81 electrons, and the two across it 1.85 each on average; Cl3's p orbital along the axis of Vzz holds 1.87 electrons, and the two across it 1.81 each on average. These counts move charge from anions to cations, so they compare only between sites with like neighbours, and to about 0.03 electron. In our tests an imbalance of under 0.2 electron followed the gradient poorly.", "Where the asymmetry is near 1, Vzz's sign and axis say little."]}, "run_times": {"this_property": ["r²SCAN+rVV10 single point with electric field gradients (20 atoms, 72 k-points): 17 s on 16 vCPUs (Intel Xeon).", "r²SCAN+rVV10 single point (20 atoms, 72 k-points): 31 s on 16 vCPUs (Intel Xeon).", "Together these used 13 vCPU-minutes."]}}